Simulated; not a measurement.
{"formula": "K2Bi2US6", "space_group": "C2/m", "property": "altermagnetism and spin splitting", "method": {"name": "r²SCAN+rVV10", "program": "dft", "known_error": "Its classing of a given order agreed with a second analysis for all 137 antiferromagnets in our tests, so it is as sure as the calculated order and structure."}, "notes": ["These values belong to the calculated collinear order, which may well not be the real one, and another order would have others.", "In the calculated order, spins are opposed in all of the U–U pairs at 7.03 Å and in none at 7.07 Å. The real crystal's pattern can be another.", "The values leave out spin–orbit coupling.", "The remaining notes are on the crystal's structure and ground state.", "A partly filled 5f shell has several states in r²SCAN, and a calculation can end in one that is up to 0.1 eV per atom above the lowest, with another gap and another ranking of the magnetic orders.", "The moments on uranium are the spins alone, without the orbital moment, which opposes the spin and is usually as large or larger. The real moments on uranium, and their order, may be quite different, or they may vanish.", "r²SCAN puts the filled 5f levels of uranium too high and the empty ones too low, so the real gap may be much wider than r²SCAN's.", "The ground state's two gaps alone don't show whether spin–orbit coupling has inverted the bands.", "With spin–orbit coupling a gap in r²SCAN+rVV10 is usually too narrow, unless the bands are inverted, so it needn't be nearer the real one than the gap without.", "r²SCAN+rVV10 can choose the wrong magnetic order, or give one to a crystal that really has none."], "structure": {"cell": {"a": 7.071, "b": 12.147, "c": 7.772, "beta": 108.03}, "sites": [["K", "4g", 0, 0.1709, 0], ["Bi", "4h", 0, 0.3318, 0.5], ["U", "2c", 0, 0, 0.5], ["S", "4i", 0.2483, 0, 0.2964], ["S", "8j", 0.2322, 0.1624, 0.7056]], "relaxed_in": "r²SCAN+rVV10", "starting_structure": "a calculated one from the Alexandria database"}, "values": {"is_altermagnet": false, "largest_spin_moment_within_a_sphere_μB": 1.91}, "ground_state": {"method": "r²SCAN+rVV10", "program": "dft", "energy_above_hull_meV_per_atom": 9, "magnetic_order": "antiferromagnetic"}, "notes_on_the_results": {"notes": ["It isn't an altermagnet, since a translation takes one spin's atoms to the other's, which makes the two spins' bands the same at every k-point. None of the orders that were searched is one.", "The remaining notes are on the crystal's structure and ground state.", "The spins lie 7.0 Å or more apart and hardly couple, so they would be paramagnetic at all but the lowest temperatures."]}}